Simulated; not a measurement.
{"formula": "MgHgCd2S4", "space_group": "I-42m", "property": "point defect", "of": {"defect": "N on S's site"}, "method": {"name": "r²SCAN+rVV10 supercell at one k-point, searched from several starting structures in PBEsol, corrected for its size, and set against HSE06's band edges", "program": "VASP 6.6.1, with our DFT code for the band edges and the permittivity, and pydefect 0.10.1 for the correction", "known_error": "Twenty-four acceptors' levels were 0.26 eV from measured ones on average, and mostly too deep; formation energies were 0.5 eV off for Schottky and Frenkel pairs, nearly all in halides, and a like calculation of neutral oxygen vacancies was 0.8 eV off."}, "notes": ["Charges from +3 to −1 were calculated, in a supercell of 48 atoms whose images lie 10.9 Å apart. There, at one mean-value k-point, away from Γ, VASP relaxed 15 defect structures with PBEsol, and then, with r²SCAN+rVV10, the best at each charge that the defect held. A relaxation stops, often at its first step in the second functional, once it is predicted to gain under 4 meV more in the first or 8 meV in the second, and that gain is counted. One that runs out of steps may have up to 50 meV left. The size correction (after Kumagai and Oba) uses a static permittivity of 9.7 to 10.7 by axis.", "N₂ is taken as no richer than at 1000 K and 1 bar, and all else is at 0 K.", "The remaining notes are on the crystal's structure and ground state.", "The gap in r²SCAN+rVV10 is typically 20 to 30% too narrow, by our tests."], "caution": "Some of these results are doubtful; see the notes after them.", "structure": {"cell": {"a": 5.8, "c": 11.644}, "sites": [["Mg", "2a", 0, 0, 0], ["Hg", "2b", 0, 0, 0.5], ["Cd", "4d", 0, 0.5, 0.25], ["S", "8i", 0.2409, 0.2409, 0.1227]], "relaxed_in": "r²SCAN+rVV10", "starting_structure": "a calculated one from the Alexandria database"}, "values": {"host_band_gap_eV": 2.21, "stable_charges": [3, 2, 1, -1], "transition_levels": [{"charges": "+3/+2", "above_valence_band_eV": 0.05, "below_conduction_band_eV": 2.16}, {"charges": "+2/+1", "above_valence_band_eV": 0.41, "below_conduction_band_eV": 1.81}, {"charges": "+1/-1", "above_valence_band_eV": 0.73, "below_conduction_band_eV": 1.49}], "formation_energy_with_fermi_level_at_valence_band_top_eV": {"+3": 3.04, "+2": 3.09, "+1": 3.5, "-1": 4.95}, "formation_energy_with_fermi_level_in_mid_gap_eV": 3.85, "growth_for_these_energies": {"favours_the_defect": "most", "chemical_potentials_from_elements_at_0_K_eV": {"N": -1.03, "S": -0.48}, "in_equilibrium_with": ["the phases into which the crystal would decompose, in its place", "elemental Hg", "N₂ gas at 1000 K and 1 bar", "solid CdS from the Materials Project", "solid MgS from the Materials Project"]}, "unpaired_electrons": {"+3": 2, "+2": 1, "+1": 0, "-1": 0}}, "ground_state": {"method": "r²SCAN+rVV10", "program": "our DFT code", "energy_above_hull_meV_per_atom": 29, "magnetic_order": "none"}, "notes_on_the_results": {"notes": ["Aligned by the mean electrostatic potential, HSE06's valence-band top lies 0.38 eV below r²SCAN+rVV10's, and its conduction-band bottom 0.24 eV above r²SCAN+rVV10's, whose gap is 1.60 eV with the supercell's settings. These values leave out spin–orbit coupling, which hardly changes the ground state's gap. Unless it is said below, a deep level stays put while those edges move, so its depth changes by that edge's shift.", "The level (+1/−1) takes more than one electron at once (negative U), and there the charge 0 lies 0.14 eV higher with its hole self-trapped (and its self-interaction taken out).", "At a charge of −1, it has 1 Mg at 2.01 Å, 1 Hg at 2.17 Å and 2 Cd at 2.18 Å, where S had 1 Mg at 2.44 Å, 2 Cd at 2.53 Å and 1 Hg at 2.56 Å. At a charge of +1, it has 1 S at 1.77 Å, 1 Mg at 2.05 Å and 2 Cd at 2.25 Å, where S had 1 Mg at 2.44 Å, 2 Cd at 2.53 Å and 1 Hg at 2.56 Å (of which 1 Hg is now 4.35 Å away), and lies 1.2 Å off the site, and one S atom has moved 1.2 Å towards the defect's site. At a charge of +2, with one unpaired electron and 82% of the atoms' spin on one N and one S, it has 1 S at 1.65 Å, 1 Mg at 2.13 Å and 2 Cd at 2.32 to 2.43 Å, where S had 1 Mg at 2.44 Å, 2 Cd at 2.53 Å and 1 Hg at 2.56 Å (of which 1 Hg is now 4.43 Å away), and lies 1.2 Å off the site, and one S atom has moved 1.3 Å towards the defect's site. At a charge of +3, with two unpaired electrons and 85% of the atoms' spin on one N and one S, it has 1 S at 1.56 Å, 1 Mg at 2.16 Å and 2 Cd at 2.69 Å, where S had 1 Mg at 2.44 Å, 2 Cd at 2.53 Å and 1 Hg at 2.56 Å (of which 1 Hg is now 4.40 Å away), and lies 1.3 Å off the site, and one S atom has moved 1.3 Å towards the defect's site.", "These energies put the crystal 29 meV per atom above its competing phases of other formulas, which is within the functional's error, so it is taken as level with them, which narrows the chemical potentials' range or fixes them.", "The following capture's numbers are only for information, and aren't settled, since one of its two states is never stable. At a charge of 0 the defect can capture an electron from the conduction-band bottom, which frees 1.62 eV. The atoms then move, by 3.0 amu^½ Å in mass-weighted distance, and give 0.33 eV to phonons, so the emission peaks at 1.29 eV. Of that relaxation, 0.14 eV is the correction for the cell's size, mostly for the ions' polarisation beyond it. The motion and its forces are only those within the cell. By the forces that set off that motion, the phonons' mean energy is 33 meV, and so the Huang–Rhys factor is 10. That makes the band 0.25 eV wide at half its height in the cold, and 0.33 eV at 300 K. The two states' parabolas cross 1.2 eV up, which is the classical barrier to capture without light. Any error in HSE06's gap passes into these energies. This capture is at the level (0/−1), 0.59 eV above the valence-band top and 1.62 eV below the conduction-band bottom. That isn't among the levels above, since the state at a charge of 0 misses being stable by 0.14 eV where it comes nearest. In that state the hole traps itself. 42% of its orbital is on one N, with 15% in all on two Cd, 7% on one Hg and 6% on one S nearby. The N's bond to Mg, of 2.01 Å, lengthens by 0.06 Å, its bond to Hg, of 2.17 Å, hardly changes, and its 2 bonds to Cd, of 2.18 Å, lengthen by 0.09 Å.", "That near the valence-band top, and at so high a charge, (+3/+2) may not lie in the gap at all, given the error of the correction for the cell's size.", "With the Fermi level at the valence-band top, the formation energy is 4.36 eV at a charge of 0. By these runs that charge is never stable.", "The level (+3/+2) lies inside r²SCAN's own valence band, and would leave the gap if it moved with that edge to HSE06's. Each charge's spin was chosen in PBEsol, at a k-point that splits degenerate levels, so a higher one may be the true one. Only the nearest neighbours are listed, so longer bonds may be left out."]}, "run_times": {"this_property": ["Our DFT code, r²SCAN single point, 2 runs (8 atoms): 6 s (75 k-points) and 14 s (200 k-points) on 4 vCPUs (Intel Xeon 6975P-C).", "Our DFT code, r²SCAN single point with band energies, 3 runs (8 atoms): from 8 s (75 k-points, bands at 3 k-points) to 12 s (75 k-points, bands at 49 k-points) on 4 vCPUs, summing to 30 s.", "Our DFT code, HSE06 single point (8 atoms, 75 k-points): 26 s on 16 vCPUs (AMD EPYC).", "Our DFT code, r²SCAN DFPT Γ-point phonons, permittivity and Born charges with their ground state (8 atoms, 75 k-points, further k-points of its own for the field's response): 33 s on 16 vCPUs (AMD EPYC).", "pydefect, finite-size charge corrections, 23 runs: 2 to 4 s each on 4 vCPUs (AMD EPYC), summing to 64 s.", "Its runs, timed or not, include those on the perfect crystal, and any on an element, but not those behind its hull of competing phases."]}}